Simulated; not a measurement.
{"formula": "Cr2MnSi6", "space_group": "C222", "property": "magnetocrystalline anisotropy and orbital moments", "method": {"name": "r²SCAN with spin–orbit coupling, in the projected form, by second variation, summed by tetrahedra, without the spins' canting", "program": "dft", "known_error": "On 20 ferromagnetic metals in our tests, given their measured structures and orders, it had the measured easy direction for 16 and the anisotropy constant within a factor of two for 10, but another order can reverse its sign. r²SCAN has no unique form for spins that can tilt. On 60 random magnets with small cells, in the DFT code but with smearing, older PAW data and coarser k-meshes, the spin–orbit part in its multicollinear form, which we trust less, differed from the projected form's by a median of 21%, and had the other sign for 6."}, "notes": ["The anisotropy is for 0 K, and includes the dipolar energy. We haven't tested the orbital moments against measurements.", "The remaining notes are on the crystal's structure and ground state.", "r²SCAN puts the magnetic metals Cr, Fe and Co too low in energy beside many of their compounds, so one that has been made can seem unstable, most of all where that element is among its competing phases.", "r²SCAN can give a metal moments that are too large, or that the real one lacks, and can choose the wrong order."], "caution": "The crystal's structure or ground state is in some doubt; see the notes after the results.", "values": {"anisotropy_constant_MJ_per_m3": 0.0052, "anisotropy_energy_meV_per_magnetic_atom": 0.0017, "easy_axis": "[1 −0.87 0]", "hard_axis": "[1 0.38 0]", "direction_is_clear_of_the_k_point_error": false, "orbital_moments_μB": {"spins along [1 −0.87 0]": {"Cr": -0.005, "Mn": 0.001}, "spins along c": {"Cr": -0.002, "Mn": 0.003}}}, "structure": {"cell": {"a": 4.339, "b": 7.589, "c": 6.336}, "sites": [["Cr", "4k", 0.25, 0.25, 0.6648], ["Mn", "2a", 0, 0, 0], ["Si", "4g", 0, 0.3333, 0], ["Si", "8l", 0.2497, 0.0837, 0.3337]], "relaxed_in": "r²SCAN", "starting_structure": "a calculated one from the Alexandria database"}, "ground_state": {"method": "r²SCAN", "program": "dft", "energy_above_hull_meV_per_atom": 69, "magnetic_order": "antiferromagnetic", "kind_of_order_is_decided_in_this_method": false}, "notes_on_the_results": {"notes": ["In the calculated order, spins are parallel out to 3.05 Å, and opposed in all of the Cr–Mn pairs at 4.32 Å and in all of the Cr–Cr pairs at 4.34 Å. The real crystal's pattern can be another.", "Spin–orbit coupling is added to the collinear state by second variation. In r²SCAN the spin moments within atomic spheres are Cr ±0.57 and 0.00; Mn ±1.29 μB. The magnetic atoms are taken to be those of Cr and Mn.", "The easiest direction comes out as [1 −0.87 0]. Spins along c cost 0.0017 meV per magnetic atom more, and along [1 0.38 0], the hardest, 0.0115. The barrier between the first two is K = 0.0052 MJ/m³, to within about 0.0038 from the k-points and how they are summed. K is too near its error, so which direction is easier isn't settled. The order has less symmetry than the crystal, and this is for the domain whose spins are reversed by the shortest step along [1 −1 0] and kept by that along [110].", "In meV per magnetic atom, the energy along c less that along [1 −0.87 0] is made of +0.0052 from spin–orbit coupling in second variation with smearing, −0.0006 from removing the smearing and −0.0029 from the dipolar fields between the atoms (without a sample's shape). Half the change in each element's spin–orbit energy is Cr +0.0052, Mn +0.0009, Si −0.0009. That splits what two elements cause together equally between them, and would add up to the first part if second order were exact.", "Orbital moments are means over a site's atoms, projected on orthogonalised (Löwdin) atomic orbitals, in second variation, and positive where parallel to the atom's spin.", "The dipolar part is summed over the spin density of the run without spin–orbit coupling. It leaves out each atom's field on itself, taking an atom to be all the points that lie nearest to it.", "In its projected form, r²SCAN sees the spin density only along the direction that is being tested, so a tilt of the spins away from that direction has no exchange field. Symmetry lets the spins cant when they lie along some of these directions. The projected form leaves out the energy of that canting, which can exceed the whole anisotropy, and reverse its sign.", "The finest k-mesh has 1,800 points. The directions' energies are summed on it by tetrahedra, which have no smearing but converge more slowly with the k-mesh. The density, the spin and orbital moments and the elements' shares have a Gaussian smearing of 0.1 eV. The PAW data and the cutoff, of 528 eV, are the defaults of the DFT code.", "The remaining notes are on the crystal's structure and ground state.", "The magnetic order is undecided, since the lowest states are too close to rank with confidence.", "In its magnetic order, a distortion shifts atoms by up to 0.02 Å, which is averaged out in the structure that is given."]}, "run_times": {"this_property": ["r²SCAN single point (18 atoms, 225 k-points, spin-polarised): 49 s on 8 vCPUs (Intel Xeon).", "NumPy and SciPy, dipolar sum over the spin density: 9 s on 8 vCPUs (Intel Xeon).", "r²SCAN single point with force-theorem magnetic anisotropy, continued from the converged state (18 atoms, 225 k-points, 1,800-point k-mesh for the non-self-consistent bands, spin-polarised): 7.8 min on 8 vCPUs (Intel Xeon).", "Together these used 70 vCPU-minutes."]}}